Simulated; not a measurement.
{"formula": "ScIrAl", "space_group": "P-62m", "property": "Bader charges", "method": {"name": "r²SCAN, with Bader's analysis of the density", "program": "our DFT code", "known_error": "In our tests on over 100 crystals, our DFT code's and VASP's mean charges of an element differed by 0.01 e in the median, and by about 0.3 e at most, in perchlorates, where our DFT code's match a calculation with all the electrons."}, "notes": ["Sites are numbered by element in the order of the structure's list, and are given only where an element's atoms differ by 0.05 e or more.", "A Bader charge is not an oxidation state: in a salt it's usually smaller, and in an alloy it also counts how the atoms share the space.", "Our own script averages the atoms' charges, and gives any maximum of the density on a bond between two like atoms of a non-metal or metalloid to those atoms.", "Electrons between the atoms, as in an electride, count as an atom's unless the density has a maximum there.", "The values leave out spin–orbit coupling."], "structure": {"cell": {"a": 6.81, "c": 3.825}, "sites": [["Sc", "3f", 0.4098, 0, 0], ["Ir", "1a", 0, 0, 0], ["Ir", "2d", "1/3", "2/3", 0.5], ["Al", "3g", 0.7511, 0, 0.5]], "relaxed_in": "r²SCAN", "starting_structure": "a calculated one from the Open Quantum Materials Database"}, "values": {"mean_charges_e": {"Sc": 1.63, "Ir": -3.34, "Al": 1.71}, "charges_of_unlike_sites_e": {"Ir1": -4.01, "Ir2": -3.01}, "mean_basin_volumes_Å3": {"Sc": 10.6, "Ir": 32.9, "Al": 7.7}}, "ground_state": {"method": "r²SCAN", "program": "our DFT code", "energy_above_hull_meV_per_atom": 58, "magnetic_order": "none"}, "notes_on_the_results": {"notes": ["The remaining notes are on the crystal's structure and ground state.", "Another structure of this formula, one from OQMD in space group Pnma, lies 37 meV per atom below the crystal."]}, "run_times": {"this_property": ["Our DFT code, r²SCAN single point with Bader charges (9 atoms, 832 k-points): 40 s on 4 vCPUs (Intel Xeon)."]}}